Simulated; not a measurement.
{"formula": "La2Rh3IrAs4", "space_group": "P-4m2", "property": "relaxed structure and formation energy", "method": {"name": "r²SCAN", "program": "dft", "known_error": "On compounds other than oxides and halides in our tests, it missed measured formation enthalpies by 0.06 eV per atom and volumes by 1.6% on average. Its competing phases and elements may have used any of our builds. Put on one zero, their energies agreed within 0.13 meV per atom in nine of ten, but about one magnetic run in fifty ended in another state."}, "notes": ["A learned potential took the relaxation's first steps, and DFT finished it. No distortion of lower symmetry was looked for, except any that an order of spins or orbitals brings, so the crystal may be unstable against one.", "The values with spin–orbit coupling rest on a further run, with no atom moved and the spins started along c. All the others leave it out.", "The hull is built from a list of measured and predicted phases of these elements, in the same method. Most of those were relaxed by a learned potential and then loosely by DFT, which in a few left the potential's cell as it was.", "In our tests the cohesive energies of 22 transition metals missed by 0.4 eV per atom on average, and a compound carries its elements' errors in proportion.", "The states at the Fermi level are averaged over about 0.1 eV.", "A label such as Rh1 counts that element's sites, in the structure's order.", "The formation energy is relative to double hcp La, fcc Rh, fcc Ir and black As (not its usual form).", "Our list of phases has no other structure of this formula, so none was compared."], "caution": "Some of these results are doubtful; see the notes after them.", "values": {"formation_energy_eV_per_atom": -1.016, "energy_above_hull_meV_per_atom": 18, "cohesive_energy_eV_per_atom": 5.29, "band_gap_eV": 0.0, "states_at_fermi_level_per_eV_per_atom": 0.54, "unenhanced_sommerfeld_coefficient_mJ_per_K2_per_mol_of_atoms": 1.28, "density_g_per_cm3": 9.63, "volume_Å3_per_atom": 18.59, "magnetic_order": "ferromagnetic", "kind_of_order_is_decided_in_this_method": false, "net_moment_μB_per_formula_unit": 0.47, "formation_energy_with_spin_orbit_eV_per_atom": -1.012, "band_gap_with_spin_orbit_eV": 0.0, "states_at_fermi_level_with_spin_orbit_per_eV_per_atom": 0.55, "dimensions_of_bonding": 3, "is_polar": false, "nearest_neighbours_Å": {"Rh–As": 2.45, "Ir–As": 2.55, "La–As": 3.25}, "neighbours": {"La": "8 As (4 at 3.25 and 4 at 3.28 Å), 7 Rh (4 at 3.32, 2 at 3.33 and 1 at 3.58 Å) and 2 Ir at 3.33 Å [1 more As at 3.88 Å]", "Rh1": "4 As at 2.55 Å, 4 Ir at 3.06 Å and 4 La at 3.33 Å [RhAs₄ tetrahedron, angles 106 to 116°]", "Rh2": "5 As (4 at 2.45 and 1 at 2.46 Å) and 5 La (4 at 3.32 and 1 at 3.58 Å) [distorted RhAs₅ square pyramid]", "Ir": "4 As at 2.55 Å, 4 Rh at 3.06 Å and 4 La at 3.33 Å [IrAs₄ tetrahedron, angles 106 to 116°]", "As1 and As2": "4 Rh at 2.45 Å and 4 La at 3.25 Å", "As3": "3 Rh (1 at 2.46 and 2 at 2.55 Å), 2 Ir at 2.55 Å and 4 La at 3.28 Å"}, "shortest_distances_of_other_pairs_Å": {"Rh–Rh": 3.83}, "lowest_mixture_of_other_formulas": [{"formula": "LaRh2As2", "space_group": "P4/nmm", "share_of_atoms": 0.5, "formation_energy_eV_per_atom": -1.066, "structure_is_from": "the Materials Project"}, {"formula": "LaRhIrAs2", "space_group": "P4/nmm", "share_of_atoms": 0.5, "formation_energy_eV_per_atom": -1.002, "structure_is_from": "OQMD"}], "energy_above_that_mixture_meV_per_atom": 18}, "structure": {"cell": {"a": 4.33, "c": 9.918}, "sites": [["La", "2g", 0, 0.5, 0.2554], ["Rh", "1a", 0, 0, 0], ["Rh", "2g", 0, 0.5, 0.6163], ["Ir", "1b", 0.5, 0.5, 0], ["As", "1c", 0.5, 0.5, 0.5], ["As", "1d", 0, 0, 0.5], ["As", "2g", 0, 0.5, 0.8646]], "relaxed_in": "r²SCAN", "before_relaxation": {"source": "a calculated one from the Alexandria database", "space_group": "P-4m2", "cell": {"a": 4.319, "c": 10.116}, "sites": [["La", "2g", 0, 0.5, 0.2533], ["Rh", "1a", 0, 0, 0], ["Rh", "2g", 0, 0.5, 0.6205], ["Ir", "1b", 0.5, 0.5, 0], ["As", "1c", 0.5, 0.5, 0.5], ["As", "1d", 0, 0, 0.5], ["As", "2g", 0, 0.5, 0.863]]}}, "notes_on_the_results": {"notes": ["Through its 8 As, La shares faces with 4 La and 5 Rh, edges with 4 La, 2 Rh and 2 Ir, and corners with 4 La, 8 Rh and 4 Ir. Through its 4 As, Rh1 shares edges with 4 La and 4 Ir, and corners with 8 La and 8 Rh (Rh–As–Rh 116 to 122°). Through its 5 As, Rh2 shares faces with 5 La, edges with 4 Rh, and corners with 4 La, 6 Rh (Rh–As–Rh 122 to 124°) and 2 Ir. Through its 4 As, Ir shares edges with 4 La and 4 Rh, and corners with 8 La, 4 Rh and 4 Ir (Ir–As–Ir 116°).", "The magnetic order is undecided, since the lowest states are too close to rank with confidence. DFT often gives a metal weak moments that the real one lacks, so this one's may not be real."]}, "run_times": {"relaxation_and_ground_state": ["The learned potential PET-MAD, first guess at the structure, which DFT may not use (10 atoms): 9 s on 4 vCPUs (Intel Xeon).", "r²SCAN single point, 7 runs (10 atoms): from 11 s (192 k-points, light settings) to 48 s (200 k-points, spin-polarised, light settings) on 4 vCPUs, summing to 3.1 min.", "r²SCAN single point, 11 runs (spin-polarised): from 18 s (20 atoms, 98 k-points, light settings) to 71 s (20 atoms, 128 k-points, light settings) on 16 vCPUs, summing to 6.3 min.", "r²SCAN relaxation (10 atoms, 196 k-points, spin-polarised, 5 steps): 20 s on 16 vCPUs (AMD EPYC).", "r²SCAN single point with band energies (10 atoms, 512 k-points, bands at 126 k-points, spin-polarised): 35 s on 16 vCPUs (AMD EPYC).", "r²SCAN single point with density of states (10 atoms, 147 k-points, 1,176-point k-mesh for the density of states, spin-polarised): 25 s on 16 vCPUs (AMD EPYC).", "r²SCAN+SOC single point with density of states (10 atoms, 147 k-points, 1,176-point k-mesh for the density of states): 58 s on 16 vCPUs (AMD EPYC).", "Together these used 2.5 vCPU-hours."]}}